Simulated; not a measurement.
{"formula": "Na2Cu2PuTe4", "space_group": "C2/m", "property": "relaxed structure and formation energy", "method": {"name": "r²SCAN+rVV10", "program": "dft", "known_error": "On compounds of Pa to Cm in our tests, with or without rVV10, it missed over 50 measured formation enthalpies by 0.07 to 0.08 eV per atom and 147 volumes by 2.2% on average."}, "notes": ["A learned potential took the relaxation's first steps, and DFT finished it. No distortion of lower symmetry was looked for, except any that an order of spins or orbitals brings, so the crystal may be unstable against one.", "The values with spin–orbit coupling rest on a further run, with no atom moved and the spins started along c. All the others leave it out. With Pa to Cm we haven't tested the coupling's effect on the formation energy against measurement, and it can differ much between functionals and between programs.", "The hull is built from a list of measured and predicted phases of these elements, in the same method. Most of those were relaxed by a learned potential and then loosely by DFT, which in a few left the potential's cell as it was.", "In our tests the cohesive energies of 22 transition metals missed by 0.4 eV per atom on average, and a compound carries its elements' errors in proportion.", "In our tests the cohesive energies of Th to Cm missed by up to 1 eV per atom.", "The density takes Pu's mass number as 244.", "The states at the Fermi level are averaged over about 0.1 eV.", "A label such as Te1 counts that element's sites, in the structure's order.", "The formation energy is relative to bcc Na, fcc Cu, distorted δ-Pu (not its usual form, antiferromagnetic in r²SCAN+rVV10, unlike the real metal) and trigonal Te.", "Our list of phases has no other structure of this formula, so none was compared.", "A partly filled 5f shell has several states in r²SCAN, and a calculation can end in one that is up to 0.1 eV per atom above the lowest, with another gap and another ranking of the magnetic orders. In our tests, r²SCAN's volumes for metals with moments on plutonium ran from 6% too small to 10% too large.", "The moments on plutonium are the spins alone, without the orbital moment, which opposes the spin and is usually as large or larger. The real moments on plutonium, and their order, may be quite different, and in many such metals they vanish. With five 5f electrons plutonium's real moment is about 1 μB at most, and with six it is zero, so a larger spin here doesn't mean a larger real moment.", "Plutonium has no stable isotope, so this crystal is radioactive.", "DFT can miss strong correlation in the 5f bands of plutonium, so the real states at the Fermi level may be quite different.", "r²SCAN+rVV10 can give a metal moments that are too large, or that the real one lacks, and can choose the wrong order."], "values": {"formation_energy_eV_per_atom": -0.81, "energy_above_hull_meV_per_atom": 17, "cohesive_energy_eV_per_atom": 3.5, "band_gap_eV": 0.0, "states_at_fermi_level_per_eV_per_atom": 0.36, "unenhanced_sommerfeld_coefficient_mJ_per_K2_per_mol_of_atoms": 0.84, "density_g_per_cm3": 6.39, "volume_Å3_per_atom": 26.78, "magnetic_order": "antiferromagnetic", "kind_of_order_is_decided_in_this_method": true, "net_moment_μB_per_formula_unit": 0.0, "formation_energy_with_spin_orbit_eV_per_atom": -0.807, "band_gap_with_spin_orbit_eV": 0.0, "states_at_fermi_level_with_spin_orbit_per_eV_per_atom": 0.39, "dimensions_of_bonding": 3, "is_polar": false, "nearest_neighbours_Å": {"Cu–Te": 2.63, "Pu–Te": 3.04, "Na–Te": 3.22}, "neighbours": {"Na": "7 Te at 3.22 to 3.50 Å", "Cu": "4 Te (2 at 2.63, 1 at 2.66 and 1 at 2.67 Å) and 2 Cu at 2.75 Å [CuTe₄ tetrahedron, angles 97 to 117°]", "Pu": "6 Te (4 at 3.04 and 2 at 3.09 Å) [PuTe₆ octahedron]", "Te1": "3 Cu (2 at 2.63 and 1 at 2.66 Å), 1 Pu at 3.09 Å and 3 Na (2 at 3.22 and 1 at 3.50 Å)", "Te2": "1 Cu at 2.67 Å, 2 Pu at 3.04 Å and 4 Na (2 at 3.35 and 2 at 3.38 Å)"}, "shortest_distances_of_other_pairs_Å": {"Na–Cu": 3.57, "Cu–Pu": 3.65, "Na–Na": 3.71}, "lowest_mixture_of_other_formulas": [{"formula": "Na3Cu4Te4", "space_group": "Pbam", "share_of_atoms": 0.45, "formation_energy_eV_per_atom": -0.514, "structure_is_by_analogy": true}, {"formula": "NaPuTe2", "space_group": "R-3m", "share_of_atoms": 0.398, "formation_energy_eV_per_atom": -1.364, "structure_is_from": "Alexandria"}, {"formula": "Cu5Te4", "space_group": "Pmm2", "share_of_atoms": 0.105, "formation_energy_eV_per_atom": -0.076, "structure_is_from": "our own calculations"}, {"formula": "PuTe3", "space_group": "Cmcm", "share_of_atoms": 0.047, "formation_energy_eV_per_atom": -0.963, "structure_is_from": "the Materials Project"}], "energy_above_that_mixture_meV_per_atom": 17}, "structure": {"cell": {"a": 15.51, "b": 4.183, "c": 8.055, "beta": 112.73}, "sites": [["Na", "4i", 0.1278, 0, 0.5555], ["Cu", "4i", 0.307, 0, -0.0026], ["Pu", "2a", 0, 0, 0], ["Te", "4i", 0.2137, 0, 0.2132], ["Te", "4i", 0.4792, 0, 0.2551]], "relaxed_in": "r²SCAN+rVV10", "before_relaxation": {"source": "a calculated one from the Alexandria database", "space_group": "C2/m", "cell": {"a": 15.592, "b": 4.232, "c": 8.141, "beta": 112.46}, "sites": [["Na", "4i", 0.1282, 0, 0.5628], ["Cu", "4i", 0.3106, 0, 0.0021], ["Pu", "2a", 0, 0, 0], ["Te", "4i", 0.2119, 0, 0.2094], ["Te", "4i", 0.4816, 0, 0.2539]]}}, "notes_on_the_results": {"notes": ["Through its 7 Te, Na shares faces with 3 Na and 1 Pu, edges with 4 Na, 3 Cu and 1 Pu, and corners with 7 Cu and 6 Pu. Through its 4 Te, Cu shares edges with 3 Na, 2 Cu and 2 Pu, and corners with 7 Na, 2 Cu (Cu–Te–Cu 105°) and 1 Pu. Through its 6 Te, Pu shares faces with 2 Na, edges with 2 Na, 4 Cu and 2 Pu, and corners with 12 Na and 2 Cu."]}, "run_times": {"relaxation_and_ground_state": ["The learned potential PET-OMat, first guess at the structure, which DFT may not use (9 atoms): 10 s on 4 vCPUs (AMD EPYC).", "r²SCAN+rVV10 single point (9 atoms, 48 k-points, spin-polarised): 78 s on 4 vCPUs (AMD EPYC).", "r²SCAN+rVV10 single point, 11 runs (spin-polarised): from 40 s (9 atoms, 240 k-points, light settings) to 5.9 min (9 atoms, 432 k-points) on 16 vCPUs, summing to 22 min.", "r²SCAN+rVV10 single point, 2 runs (18 atoms, 225 k-points, spin-polarised): 19 to 20 min each on 32 vCPUs (Intel Xeon).", "r²SCAN+rVV10 relaxation, 3 runs (spin-polarised): from 6.2 min (9 atoms, 200 k-points, 7 steps) to 15 min (18 atoms, 108 k-points, 5 steps) on 16 vCPUs (Intel Xeon), summing to 35 min.", "r²SCAN+rVV10 relaxation, 2 runs (18 atoms, spin-polarised): 29 min (225 k-points, 4 steps) and 39 min (108 k-points, 5 steps) on 32 vCPUs (Intel Xeon).", "r²SCAN+rVV10 single point with band energies (18 atoms, 225 k-points, bands at 144 k-points, spin-polarised): 11 min on 16 vCPUs (Intel Xeon).", "r²SCAN+rVV10 single point with density of states (18 atoms, 48 k-points, 384-point k-mesh for the density of states, spin-polarised): 3.2 min on 16 vCPUs (Intel Xeon).", "r²SCAN+rVV10+SOC single point with density of states (18 atoms, 48 k-points, 384-point k-mesh for the density of states): 69 min on 16 vCPUs (Intel Xeon).", "Together these used 95 vCPU-hours."]}}